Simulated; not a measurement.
{"formula": "Ti5SiSb2", "space_group": "I4/mcm", "property": "plasma frequency and Fermi velocity", "method": {"name": "r²SCAN", "program": "The DFT code and BoltzTraP2 26.3.1", "known_error": "In our tests on 28 metals, its plasma frequencies missed the measured ones by 13% in the median and were mostly too high, most of all in the magnets Fe and FeSn, at 1.7 and 2.6 times the measured."}, "notes": ["BoltzTraP2 interpolated the bands from 210 irreducible k-points. The sums over the Fermi surface are at 300 K, without spin–orbit coupling. The plasma frequency is Drude's, unscreened. All electrons are taken to have one mean free path λ, which isn't calculated. Correlations that make electrons heavier are left out."], "structure": {"cell": {"a": 10.409, "c": 5.1}, "sites": [["Ti", "4b", 0, 0.5, 0.25], ["Ti", "16k", 0.073, 0.2088, 0], ["Si", "4a", 0, 0, 0.25], ["Sb", "8h", 0.1638, 0.6638, 0]], "relaxed_in": "r²SCAN", "starting_structure": "a calculated one from the Materials Project"}, "values": {"plasma_frequency_eV": 2.43, "rms_fermi_velocity_1e5_m_per_s": 2.19, "resistivity_times_mean_free_path_1e-16_ohm_m2": 20.3, "lowest_plasma_frequency_eV": 1.89, "highest_plasma_frequency_eV": 3.25, "resistivity_times_mean_free_path_along_best_axis_1e-16_ohm_m2": 12.8, "resistivity_times_mean_free_path_along_worst_axis_1e-16_ohm_m2": 28.7}, "ground_state": {"method": "r²SCAN", "program": "dft", "energy_above_hull_meV_per_atom": 0, "magnetic_order": "none"}, "notes_on_the_results": {"notes": ["The plasma frequency is 1.89 eV in the ab plane and 3.25 along c, with a root mean square of 2.43. On their own k-mesh, these sums have 0.81 states per eV and atom at the Fermi level.", "The resistivity times λ is 28.7 × 10⁻¹⁶ Ω m² in the ab plane and 12.8 along c, with a harmonic mean of 20.3."]}, "run_times": {"this_property": ["r²SCAN single point with band energies, 5 runs (16 atoms, 160 k-points): from 10 s (bands at 42 k-points) to 72 s (bands at 320 k-points) on 16 vCPUs, summing to 2.7 min.", "BoltzTraP2, band interpolation and Boltzmann transport, 3 runs (16 atoms): from 3 s (9 bands, 110 irreducible k-points) to 4 s (9 bands, 210 irreducible k-points) on 4 vCPUs (AMD EPYC), summing to 11 s.", "Together these used 43 vCPU-minutes."]}}